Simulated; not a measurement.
{"formula": "MnNb4S8", "space_group": "P6_3/mmc", "property": "magnetic moments under pressure", "method": {"name": "r²SCAN, from cells of slightly less and more volume with the shape and atoms relaxed, at 0 K", "program": "dft", "known_error": "In our tests of r²SCAN on three strongly magnetic metals, the net moment's fall with pressure was within 12% of the measured one in two of them, but three times too small in YFe₂, and in 29 crystals whose d ln m/d ln V was 1 or more, another meta-GGA found no magnetic order in half, and typically differed by a factor of two in the rest."}, "notes": ["The remaining notes are on the crystal's structure and ground state.", "Without a U, r²SCAN can turn an insulating sulfide or selenide with moments into a metal, as r²SCAN did GaV₄S₈ in our tests, though most such metals had no gap in HSE06 either.", "r²SCAN can give a metal moments that are too large, or that the real one lacks, and can choose the wrong order."], "structure": {"cell": {"a": 6.714, "c": 12.489}, "sites": [["Mn", "2a", 0, 0, 0], ["Nb", "2b", 0, 0, 0.25], ["Nb", "6h", 0.5064, 1.0128, 0.25], ["S", "4f", "1/3", "2/3", 0.6224], ["S", "12k", 0.168, 0.336, 0.1262]], "relaxed_in": "r²SCAN", "starting_structure": "a measured one from the Crystallography Open Database"}, "values": {"log_moment_slope_with_log_volume": 0.71, "hydrostatic_bulk_modulus_GPa": 58.9}, "ground_state": {"method": "r²SCAN", "program": "dft", "energy_above_hull_meV_per_atom": 0, "magnetic_order": "ferromagnetic"}, "notes_on_the_results": {"notes": ["With 2% less and more volume (steps of 0.02 in ln V), and the shape and atoms relaxed, in the same magnetic order, the pressure changes by +1.24 and −1.12 GPa, which is a bulk modulus of 58.9 GPa. Each 1% of volume changes a by 0.18% and c by 0.63%.", "The integral of the spin density's size, which is 0.42 μB per atom, changes by −1.51% when squeezed and by +1.35% when stretched, so d ln m/d ln V is 0.71. The net moment changes by −0.034 and +0.028 μB per formula unit."]}, "run_times": {"this_property": ["r²SCAN relaxation in a fixed cell, 5 runs (26 atoms, 256 k-points, spin-polarised): from 37 s (2 steps) to 74 s (4 steps) on 16 vCPUs (AMD EPYC), summing to 4.4 min."]}}